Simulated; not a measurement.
{"formula": "Mg5Pd3Ag", "space_group": "P6_3/mcm", "property": "orbital make-up of the electronic states", "method": {"name": "r²SCAN, with Löwdin's projections of the states", "program": "our DFT code", "known_error": "In our tests on 61 crystals, our DFT code and VASP agreed within 0.05 eV on a centre and 1 point on a share nine times in ten, but another choice of orbitals often changes a share by 10 to 60% of itself, and typically moves a centre by 0.1 eV, or by 0.3 for an early metal's d and 0.7 for a metal's p."}, "notes": ["Our DFT code projects the states on free atoms' orbitals, made orthogonal by Löwdin's method, and our own script averages over energy, so counts and shares are approximate.", "A shell's centre is the mean energy of the middle 80% of its filled states, over all its element's atoms, and its marks are the means around their 10% and 90% points. Its count includes its share of the bonds, so a formally empty shell has one too.", "Energies are from the Fermi level, and states are counted down to −12 eV. A shell may have gaps between its marks, so its centre is a mean and needn't be a level. Weight in a distant band can pull a mark far out, and the centre too.", "Densities of states are of both spins, and are converged to about 5%, except beside narrow peaks and in dips. Those at the Fermi level are averaged over about 0.1 eV, so beside a steep edge they take in its tail."], "caution": "Some of these results are doubtful; see the notes after them.", "structure": {"cell": {"a": 7.962, "c": 5.599}, "sites": [["Mg", "4d", "1/3", "2/3", 0], ["Mg", "6g", 0.3022, 0, 0.25], ["Pd", "6g", 0.6326, 0, 0.25], ["Ag", "2b", 0, 0, 0]], "relaxed_in": "r²SCAN", "starting_structure": "a calculated one from the Alexandria database"}, "values": {"filled_shells": {"Pd 4d": {"electrons_per_atom": 9.7, "centre_eV": -3.09, "lower_mark_eV": -4.0, "upper_mark_eV": -2.2}, "Ag 4d": {"electrons_per_atom": 9.9, "centre_eV": -5.29, "lower_mark_eV": -6.1, "upper_mark_eV": -4.0}}, "states_at_the_fermi_level_per_eV_per_atom": 0.33, "mean_states_per_eV_per_atom_in_ranges_from_the_fermi_level": {"−1.5 to 0 eV": 0.36, "−0.3 to 0 eV": 0.35, "0 to 0.3 eV": 0.37, "0 to 1.5 eV": 0.28}, "shares_at_the_fermi_level_percent": {"Pd 4d": 13, "Ag 4d": 1, "the rest": 86}, "states_at_the_fermi_level_per_eV_per_atom_of_its_element": {"Pd 4d": 0.13, "Ag 4d": 0.036}}, "ground_state": {"method": "r²SCAN", "program": "our DFT code", "energy_above_hull_meV_per_atom": 63, "magnetic_order": "none"}, "notes_on_the_results": {"notes": ["Within 1.5 eV of the Fermi level the density of states, per eV and atom and averaged over about 0.1 eV, is highest (0.47) at −1.40 eV. It stays above half of that from −1.58 to +0.97 eV, which reaches beyond those 1.5 eV. Within 1.5 eV of the Fermi level it is lowest (0.18) at +1.20 eV.", "The rest of the states lies in shells that aren't named, such as most elements' outer s, or in no orbital, as between the atoms. At the Fermi level it is so large that the named shells are a poor description. Most metals' empty p shells aren't projected on, so their neighbours' counts and shares take in part of that weight."]}, "run_times": {"this_property": ["Our DFT code, r²SCAN single point with density of states (18 atoms, 175 k-points, 1,200-point k-mesh for the density of states): 47 s on 16 vCPUs (Intel Xeon)."]}}